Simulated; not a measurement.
{"formula": "BiScCl6", "space_group": "C2", "property": "refractive index and optical absorption", "method": {"name": "r²SCAN+rVV10 by independent particles, moved to HSE06's gap, without excitons, local fields, phonons or spin–orbit coupling", "program": "dft", "known_error": "In our tests on 54 crystals with direct gaps over 1.2 eV, it missed the refractive index measured below the gap by 3% on average, while Abbe numbers were about a quarter too high, and absorption near the edge was often only half the measured."}, "notes": ["Local fields would lower the index and the absorption most for light polarised perpendicular to its layers. In our tests on four layered semiconductors, that index less the one within the layers was 0.2 to 0.6 too high, so a large birefringence may be half the real one, and a small one many times too small or of the wrong sign.", "The onsets share the error of HSE06's gap. In our tests on 56 compounds of Tl, Pb or Bi, HSE06 without spin–orbit coupling missed the measured gap by 0.5 eV on average, and was usually too wide.", "Coordinates of k are in the reciprocal axes of the conventional cell.", "The remaining notes are on the crystal's structure and ground state.", "Without spin–orbit coupling, the gap in r²SCAN+rVV10 of a compound of Pb, Bi or Po can be far wider than the real one, as it is in PbTe and Bi₂Te₃.", "With spin–orbit coupling a gap in r²SCAN+rVV10 is usually too narrow, so it needn't be nearer the real one than the gap without."], "caution": "Some of these results are doubtful; see the notes after them.", "values": {"refractive_index_at_long_wavelengths": 1.94, "electronic_permittivity": 3.78, "refractive_index_at_589_nm": 2.0, "refractive_index_at_589_nm_by_polarisation": {"perpendicular to the ab plane": 1.94, "along a": 2.03, "along b": 2.04}, "birefringence_at_long_wavelengths": 0.084, "birefringence_at_589_nm": 0.097, "abbe_number": 23, "onset_of_direct_absorption_at_1_per_μm_eV": 4.94, "onset_above_band_gap_eV": 0.04, "onset_of_direct_absorption_at_10_per_μm_eV": 4.95, "direct_absorption_at_589_nm_per_μm": 0, "efficiency_of_an_ideal_solar_cell_0.5_μm_thick_by_direct_absorption_percent": 0.0}, "structure": {"cell": {"a": 6.673, "b": 11.583, "c": 6.275, "beta": 110.69}, "sites": [["Bi", "2a", 0, 0, 0], ["Sc", "2a", 0, 0.3319, 0], ["Cl", "4c", 0.2272, 0.3344, 0.759], ["Cl", "4c", 0.227, 0.1787, 0.2508], ["Cl", "4c", 0.2382, 0.4834, 0.2468]], "relaxed_in": "r²SCAN+rVV10", "starting_structure": "a calculated one from the Open Quantum Materials Database"}, "ground_state": {"method": "r²SCAN+rVV10", "program": "dft", "energy_above_hull_meV_per_atom": 15, "magnetic_order": "none"}, "notes_on_the_results": {"notes": ["Every transition is moved up by 0.92 eV, which makes the least direct gap 4.94 eV, as in HSE06. The band gap in HSE06 is 4.90 eV, and without phonons nothing is absorbed between the two.", "The transition across r²SCAN+rVV10's least direct gap, at a point near k = (0.2, 0.36, 0.23), is allowed: its Kane energy 2|p|²/m is 1.02 eV, as a mean over polarisations.", "The polarisations' onsets lie close together: their spread, from where one reaches 1 per μm to where all do, is 0.04 eV.", "Up to 12 eV, the mean ε₂, smoothed by 0.1 eV, has peaks of 5.4 at 5.1 eV, 7.0 at 6.1 eV, 6.1 at 6.7 eV and 6.4 at 7.4 eV.", "Spin–orbit coupling, which is left out, narrows the least direct gap by 1.07 eV, and may move the onsets by as much."]}, "run_times": {"this_property": ["HSE06 single point with band energies (8 atoms, 3×3×3 k-mesh, bands at 10 k-points): 13 s on 16 vCPUs (AMD EPYC).", "r²SCAN+rVV10 single point with independent-particle optics (8 atoms, 80 k-points, 80 bands, k·p interpolation between the k-points): 38 s on 4 vCPUs (AMD EPYC).", "r²SCAN+rVV10 single point with independent-particle optics (8 atoms, 80 k-points, 1 k-point for the optics, 26 empty bands): 28 s on 4 vCPUs (AMD EPYC).", "Together these used 7.9 vCPU-minutes."]}}